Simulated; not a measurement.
{"formula": "Ag5Au5Al2", "space_group": "C2/m", "property": "optical response and colour of a metal", "method": {"name": "r²SCAN", "program": "dft", "known_error": "In our tests on 21 metals, its reflectance near 633 nm missed the measured one by 4 percentage points in the median, but by 19 to 28 in copper, TiN and AuAl₂, and in an earlier test by 38 in VN."}, "notes": ["The spectrum is that of independent particles, without local fields or spin–orbit coupling. The free electrons' damping isn't calculated, but taken as 0.1 eV. The transitions between bands are smeared by 0.1 eV, and their lifetimes, which would smooth peaks and dips, are left out.", "A reflectance is a flat surface's at normal incidence, and the colour is that of its mirror reflection in daylight. They and ε are means over polarisations. The film is free-standing and has that mean ε, and the sunlight is AM1.5G. The sphere is far smaller than the wavelength, and a value for a range is a mean over photon energy.", "r²SCAN puts the filled d bands of Ag and Au too high, so any transitions from them begin too low, in a true metal by some tenths of an eV.", "The lowest plasmon is taken as the first energy at which ε₁ rises through zero with an ε₂ under 2, or under 5 if that zero is sharp."], "structure": {"cell": {"a": 13.337, "b": 4.476, "c": 8.174, "beta": 122.76}, "sites": [["Ag", "2a", 0, 0, 0], ["Ag", "4i", 0.0891, 0, 0.7561], ["Ag", "4i", 0.1761, 0, 0.5003], ["Au", "2d", 0, 0.5, 0.5], ["Au", "4i", 0.2543, 0, 0.2084], ["Au", "4i", 0.4293, 0, 0.759], ["Al", "4i", 0.3404, 0, 0.981]], "relaxed_in": "r²SCAN", "starting_structure": "a calculated one from the Alexandria database"}, "values": {"unscreened_plasma_energy_of_free_electrons_eV": 6.78, "least_unscreened_plasma_energy_over_polarisations_eV": 6.49, "polarisation_of_plasmon_and_onset": "none, as they are those of the mean ε", "lowest_plasmon_eV": null, "interband_onset_eV": null, "reflectance_percent": {"450 nm": 66, "550 nm": 72, "633 nm": 80, "650 nm": 81}, "permittivity_at_633_nm": {"ε1": -16, "ε2": 9.1}, "interband_ε2": {"0.5 eV": 123, "0.75 eV": 60, "1 eV": 37, "1.25 eV": 21, "1.5 eV": 13, "2 eV": 8.3, "3 eV": 5.4, "5 eV": 4.0}, "plasmonic_quality_−ε1/ε2_at_633_nm": 1.8, "colour_CIELAB": {"L*": 89, "a*": 3, "b*": 6, "C*": 7}, "sunlight_absorbed_by_an_opaque_piece_percent": 20, "daylight_through_a_10_nm_film_percent": 36, "width_of_hyperbolic_range_eV": 0.0, "absorption_of_a_small_sphere_in_water_um2_per_um3": {"400 to 700 nm": 24, "700 to 1350 nm": 1.9}, "mean_interband_ε2_from_800_to_2500_nm": 44}, "ground_state": {"method": "r²SCAN", "program": "dft", "energy_above_hull_meV_per_atom": 36, "magnetic_order": "none"}, "notes_on_the_results": {"notes": ["The free electrons' plasma energy is 6.78 eV (7.0 along b, 6.9 perpendicular to the bc plane and 6.5 along c). The mean ε₁ first rises through zero at 6.30 eV, but with an ε₂ of 3.4 that is too damped to count as a plasmon. With such a loss a zero counts only if its width is under a fifth of its energy, and this one's width is more than that energy. The mean ε has no plasmon up to 22 eV.", "The mean ε₂ of the transitions between bands is already over 1 at 0.3 eV, the lowest energy that is looked at, so no onset is given.", "At 633 nm, depending on the polarisation, the reflectance runs from 78 to 83%, a contrast of 5 points.", "The absorption of a small sphere of it in water has no strong, clear peak between 0.5 and 5 eV, but rises to 92 μm² per μm³ by 5 eV. The sphere's plasmon needs ε₁ near −3.5 and a small ε₂.", "From 6.12 eV to 6.51 eV, ε₁ is negative for one polarisation and positive for another. But to count as hyperbolic it has to be larger in size than ε₂ in both, and no such range is 0.05 eV wide. Within that stretch it comes nearest at 6.35 eV, where ε is −0.11 + 3.3i at 55° from a and 0.11 + 3.4i along b."]}, "run_times": {"this_property": ["r²SCAN single point with independent-particle optics (12 atoms, 288 k-points, 144-point k-mesh for the optics, 162 bands, k·p interpolation between the k-points): 46 s on 16 vCPUs (AMD EPYC)."]}}